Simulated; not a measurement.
{"formula": "CdSnAsP", "space_group": "I2_12_12_1", "property": "relaxed structure and formation energy", "method": {"name": "r²SCAN+rVV10", "program": "dft", "known_error": "On compounds with a large volume per atom in our tests, it missed measured formation enthalpies by 0.06 eV per atom and volumes by 1.7% on average. Its competing phases and elements may have used one too. Put on one zero, their energies agreed within 0.13 meV per atom in nine of ten, but about one magnetic run in fifty ended in another state."}, "notes": ["A learned potential took the relaxation's first steps, and DFT finished it. No distortion of lower symmetry was looked for, except any that an order of spins or orbitals brings, so the crystal may be unstable against one.", "The values with spin–orbit coupling rest on a further run, with no atom moved. All the others leave it out.", "The hull is built from a list of measured and predicted phases of these elements, in the same method. Most of those were relaxed by a learned potential and then loosely by DFT, which in a few left the potential's cell as it was."], "caution": "Some of these results are doubtful; see the notes after them.", "values": {"formation_energy_eV_per_atom": -0.168, "energy_above_hull_meV_per_atom": 4, "cohesive_energy_eV_per_atom": 3.02, "band_gap_eV": 0.4, "gap_is_direct": true, "least_direct_gap_eV": 0.4, "density_g_per_cm3": 5.27, "volume_Å3_per_atom": 26.53, "magnetic_order": "none", "formation_energy_with_spin_orbit_eV_per_atom": -0.167, "band_gap_with_spin_orbit_eV": 0.36, "least_direct_gap_with_spin_orbit_eV": 0.36, "dimensions_of_bonding": 3, "is_polar": false, "nearest_neighbours_Å": {"Sn–P": 2.53, "Cd–P": 2.57, "Sn–As": 2.6}, "neighbours": {"Cd": "2 P at 2.57 Å and 2 As at 2.64 Å [CdP₂As₂ tetrahedron, angles 106 to 116°]", "Sn": "2 P at 2.53 Å and 2 As at 2.60 Å [SnP₂As₂ tetrahedron]", "As": "2 Sn at 2.60 Å and 2 Cd at 2.64 Å", "P": "2 Sn at 2.53 Å and 2 Cd at 2.57 Å"}, "lowest_mixture_of_other_formulas": [{"formula": "CdSnAs2", "space_group": "I-42d", "share_of_atoms": 0.5, "formation_energy_eV_per_atom": -0.181, "structure_is_from": "the Materials Project"}, {"formula": "CdSnP2", "space_group": "I-42d", "share_of_atoms": 0.5, "formation_energy_eV_per_atom": -0.164, "structure_is_from": "the Materials Project"}], "energy_above_that_mixture_meV_per_atom": 4}, "structure": {"cell": {"a": 5.967, "b": 6.04, "c": 11.78}, "sites": [["Cd", "4c", 0, 0.25, 0.1157], ["Sn", "4c", 0, 0.25, 0.6237], ["As", "4a", 0.2479, 0, 0.25], ["P", "4b", 0.25, 0.5122, 0]], "relaxed_in": "r²SCAN+rVV10", "before_relaxation": {"source": "a calculated one, made by putting other elements into a structure from the Materials Project or the Crystallography Open Database and relaxing it with the learned potential PET-OMat", "space_group": "I2_12_12_1", "cell": {"a": 6.06, "b": 6.132, "c": 11.983}, "sites": [["Cd", "4c", 0, 0.25, 0.1157], ["Sn", "4c", 0, 0.25, 0.6231], ["As", "4a", 0.2477, 0, 0.25], ["P", "4b", 0.25, 0.5123, 0]]}}, "notes_on_the_results": {"notes": ["With a gap as narrow as this crystal's, r²SCAN+rVV10 can put the wrong valley lowest, as it does in Ge.", "Through its 2 As and 2 P, Cd shares corners with 4 Cd (Cd–P/As–Cd 104 to 112°) and 8 Sn. Through its 2 As and 2 P, Sn shares corners with 8 Cd and 4 Sn (Sn–P/As–Sn 109 to 111°).", "The formation energy is relative to hcp Cd, grey Sn, grey As and black P (measured enthalpies usually start from red P or else from white P, which lies higher).", "Another structure of this formula, one from OQMD in space group Cc, lies 2 meV per atom below the crystal, which counts as a tie, and has nearly the same volume.", "No moments survive from a start with parallel spins.", "The band gap is direct, at Γ.", "In r²SCAN+rVV10, a gap as narrow as this crystal's is often half the real one, or less."]}, "run_times": {"relaxation_and_ground_state": ["r²SCAN+rVV10 single point, 6 runs (8 atoms): from 6 s (72 k-points) to 23 s (256 k-points) on 4 vCPUs, summing to 78 s.", "r²SCAN+rVV10 relaxation (8 atoms, 96 k-points, 6 steps): 34 s on 4 vCPUs (Intel Xeon Platinum 8488C).", "r²SCAN+rVV10 single point with band energies, 3 runs (8 atoms, 135 k-points): from 12 s (bands at 4 k-points) to 35 s (bands at 115 k-points) on 4 vCPUs (Intel Xeon 6975P-C), summing to 60 s.", "r²SCAN+rVV10+SOC single point with band energies (8 atoms, 72 k-points, bands at 9 k-points): 20 s on 4 vCPUs (AMD EPYC 9R45).", "Together these used 13 vCPU-minutes."]}}